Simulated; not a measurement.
{"formula": "Sr3HfV2O9", "space_group": "C2", "property": "dielectric response", "method": {"name": "r²SCAN+U (U = 1 eV on V) finite displacements for the vibrations and the Born charges, by forces and Berry phases, and HSE06 perturbation theory for the electronic permittivity, at 0 K, in its magnetic order", "program": "dft", "known_error": "In our tests of this method on magnetic insulators in which HSE06 gave a value, most of them with a U, the electronic permittivity was typically 5% from the measured one (12 crystals, whose mean errors reached 10%), and the static one typically 7% (15, many measured at room temperature, whose mean errors reached 21%)."}, "notes": ["Perturbation theory here doesn't take r²SCAN with spin, so the electronic permittivity is HSE06's, on the same structure.", "The indices and the reflectance, at normal incidence, hold well below the gap and above the vibrations, and the polarisability is by Clausius and Mossotti's relation. A single permittivity is a mean over directions, and the single index and the reflectance follow from the mean electronic permittivity. The principal indices are listed lowest first, and the birefringence is their spread.", "Tensors have x along a and y in the plane of a and b, and a Born tensor is that of the atom at its site's listed position, with a row for each direction of the field. An element's sites are numbered in the structure's order.", "The listed frequencies are harmonic, at Γ and transverse, with each degenerate set given once. Stability away from Γ wasn't calculated.", "The static permittivity is for a cell that keeps its shape, so it leaves out any part from a piezoelectric strain.", "The values leave out spin–orbit coupling.", "The remaining notes are on the crystal's structure and ground state.", "r²SCAN+U can choose the wrong magnetic order, or give one to a crystal that really has none.", "A U can give moments to a compound with one d electron that really has none, as it does the metal SrVO₃, and VO₂, whose ions really pair.", "With a U, an order of the d orbitals can distort a crystal far more than it really does."], "caution": "Some of these results are doubtful; see the notes after them.", "values": {"static_permittivity": 49.7, "electronic_permittivity": 4.9, "ionic_permittivity": 44.8, "refractive_index": 2.21, "principal_refractive_indices": [2.193, 2.215, 2.236], "birefringence": 0.043, "reflectance_below_the_gap": 0.143, "electronic_polarisability_Å3_per_formula_unit": 24.9, "static_permittivity_tensor": [[50.6, 0, 9.0], [0, 51.6, 0], [9.0, 0, 47.0]], "electronic_permittivity_tensor": [[4.87, 0, 0.09], [0, 4.9, 0], [0.09, 0, 4.94]], "born_charges_e": [{"site": "Sr1", "mean": 2.51, "tensor": [[2.61, 0, -0.09], [0, 2.7, 0], [0.1, 0, 2.24]]}, {"site": "Sr2", "mean": 2.57, "tensor": [[2.5, -0.07, 0.09], [-0.07, 2.49, 0.17], [-0.01, -0.13, 2.71]]}, {"site": "Hf", "mean": 6.64, "tensor": [[6.26, 0, 0.31], [0, 6.54, 0], [0.2, 0, 7.13]]}, {"site": "V", "mean": 5.95, "tensor": [[6.01, 0.58, 0.25], [0.58, 5.96, 0.98], [0.3, 0.82, 5.88]]}, {"site": "O1", "mean": -2.76, "tensor": [[-4.21, 0, 1.65], [0, -1.62, 0], [1.24, 0, -2.44]]}, {"site": "O2", "mean": -2.92, "tensor": [[-2.28, 0.94, -0.89], [0.91, -3.46, 1.42], [-0.85, 1.38, -3.01]]}, {"site": "O3", "mean": -3.22, "tensor": [[-2.52, -0.98, -0.9], [-1.02, -3.75, -1.51], [-0.99, -1.62, -3.39]]}, {"site": "O4", "mean": -2.85, "tensor": [[-3.73, 0.05, 1.32], [-0.02, -1.86, 0.07], [1.49, 0.02, -2.98]]}, {"site": "O5", "mean": -2.73, "tensor": [[-2.3, -0.9, -0.8], [-0.91, -3.2, -1.26], [-0.73, -1.09, -2.67]]}], "infrared_active_frequencies_cm-1": [94, 100, 102, 102, 108, 109, 116, 117, 118, 119, 124, 131, 136, 142, 150, 198, 201, 226, 251, 254, 273, 313, 316, 325, 330, 351, 351, 393, 398, 402, 410, 445, 453, 528, 557, 566, 571, 588, 614, 619, 779, 853], "permittivity_that_each_adds": [5.78, 1.67, 3.38, 0.28, 0.06, 1.2, 1.45, 0.85, 1.65, 1.07, 0.91, 0.0, 2.98, 0.7, 0.95, 6.1, 5.07, 3.24, 0.09, 0.09, 0.02, 1.94, 0.41, 1.34, 0.96, 0.13, 0.3, 0.01, 0.02, 0.03, 0.05, 0.06, 0.0, 0.25, 0.56, 0.43, 0.33, 0.25, 0.05, 0.18, 0.01, 0.0], "other_optical_frequencies_cm-1": [], "highest_polar_longitudinal_frequency_cm-1": 853}, "structure": {"cell": {"a": 9.714, "b": 5.549, "c": 6.838, "beta": 90.98}, "sites": [["Sr", "2a", 0, 0, 0], ["Sr", "4c", 0.1658, 0.5008, 0.3278], ["Hf", "2b", 0, 0.0014, 0.5], ["V", "4c", 0.1664, 0.5032, 0.8401], ["O", "2a", 0, 0.4882, 0], ["O", "4c", 0.0863, 0.7483, 0.6791], ["O", "4c", 0.0892, 0.2658, 0.6732], ["O", "4c", 0.1697, 0.0034, 0.3262], ["O", "4c", 0.2499, 0.718, 0.0044]], "relaxed_in": "r²SCAN+U (U = 1 eV on V)", "starting_structure": "a calculated one from the Alexandria database"}, "ground_state": {"method": "r²SCAN+U", "program": "dft", "energy_above_hull_meV_per_atom": 19, "magnetic_order": "antiferromagnetic"}, "notes_on_the_results": {"notes": ["Of the 44.8 that the ions add to the mean permittivity, 6.10 comes from the vibration at 198 cm⁻¹ (kinetic energy 51% O and 39% Hf), 5.78 from that at 94 cm⁻¹ (79% O and 17% Sr) and 5.07 from that at 201 cm⁻¹ (52% O and 42% Hf). The polar vibrations' mean frequency, weighted by what each adds and taken over inverse squares, is 138 cm⁻¹.", "The lowest optical vibration's kinetic energy is 79% O and 17% Sr, and the highest one's 96% O.", "Where the gap without exact exchange is narrow or closed, as it is here, HSE06's electronic permittivity can be far off.", "For comparison, the crystal was relaxed again and calculated wholly in PBEsol, with a U of 2.4 eV on V. Its volume there is 1.3% smaller. Its gap on the k-mesh is then 0.63 eV. That gives a mean electronic permittivity of 6.58 and no firm static one, with the lowest vibration at 77 cm⁻¹. That relaxation, and any run in PBEsol with phonons or Berry phases, count in this record's times, but not in its values.", "The remaining notes are on the crystal's structure and ground state.", "The crystal's relaxation began in space group P-3m1 with 15 atoms in the primitive cell, and didn't keep that symmetry."]}, "run_times": {"this_property": ["r²SCAN+U finite-difference Γ-point phonons with their ground state (30 atoms, 72 k-points, spin-polarised): 1.9 h on 16 vCPUs (Intel Xeon).", "r²SCAN+U single point with Berry-phase polarisation, 46 runs (30 atoms, 168 k-points, spin-polarised): 75 s to 5.7 min each on 16 vCPUs, summing to 1.8 h.", "HSE06 single point (30 atoms, 24 k-points, spin-polarised): 11 min on 16 vCPUs (AMD EPYC).", "HSE06 DFPT permittivity and Born charges with their ground state (30 atoms, 24 k-points, further k-points of its own for the field's response, spin-polarised): 28 min on 32 vCPUs (Intel Xeon).", "PBEsol+U single point, 2 runs (30 atoms, 24 k-points, spin-polarised): 60 to 63 s each on 4 vCPUs (Intel Xeon).", "PBEsol+U single point, 2 runs (30 atoms, spin-polarised): 48 s (128 k-points) and 68 s (120 k-points) on 16 vCPUs.", "PBEsol+U search for the lowest filling of the orbitals (30 atoms, 8 k-points, spin-polarised, light settings): 2.8 min on 4 vCPUs (Intel Xeon).", "PBEsol+U relaxation (30 atoms, 48 k-points, spin-polarised, 7 steps): 35 s on 16 vCPUs (AMD EPYC).", "PBEsol+U single point with band energies, 3 runs (30 atoms, 120 k-points, spin-polarised): from 86 s (bands at 21 k-points) to 3.5 min (bands at 121 k-points) on 16 vCPUs (Intel Xeon), summing to 6.4 min.", "PBEsol+U DFPT Γ-point phonons, permittivity and Born charges with their ground state (30 atoms, 120 k-points, further k-points of its own for the field's response, spin-polarised): 27 min on 16 vCPUs (AMD EPYC).", "Together these used 86 vCPU-hours."]}}